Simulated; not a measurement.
{"formula": "CoPd2Pt", "space_group": "P4/mmm", "property": "plasma frequency and Fermi velocity", "method": {"name": "r²SCAN", "program": "The DFT code and BoltzTraP2 26.3.1", "known_error": "In our tests on 28 metals, its plasma frequencies missed the measured ones by 13% in the median and were mostly too high, most of all in the magnets Fe and FeSn, at 1.7 and 2.6 times the measured."}, "notes": ["BoltzTraP2 interpolated the bands from 819 irreducible k-points. The sums over the Fermi surface are at 300 K, without spin–orbit coupling. The plasma frequency is Drude's, unscreened. All electrons are taken to have one mean free path λ, which isn't calculated. Correlations that make electrons heavier are left out.", "These are the figures of the magnetic order that is given, and can change much with that order.", "The remaining notes are on the crystal's structure and ground state.", "r²SCAN puts the magnetic metals Cr, Fe and Co too low in energy beside many of their compounds, so one that has been made can seem unstable, most of all where that element is among its competing phases.", "r²SCAN can give a metal moments that are too large, or that the real one lacks, and can choose the wrong order."], "caution": "The crystal's structure or ground state is in some doubt; see the notes after the results.", "structure": {"cell": {"a": 2.708, "c": 7.695}, "sites": [["Co", "1a", 0, 0, 0], ["Pd", "2h", 0.5, 0.5, 0.2307], ["Pt", "1b", 0, 0, 0.5]], "relaxed_in": "r²SCAN", "starting_structure": "a calculated one from the Alexandria database"}, "values": {"plasma_frequency_eV": 6.62, "rms_fermi_velocity_1e5_m_per_s": 5.18, "resistivity_times_mean_free_path_1e-16_ohm_m2": 6.77, "lowest_plasma_frequency_eV": 5.38, "highest_plasma_frequency_eV": 7.16, "resistivity_times_mean_free_path_along_best_axis_1e-16_ohm_m2": 5.81, "resistivity_times_mean_free_path_along_worst_axis_1e-16_ohm_m2": 10.1, "spin_polarisation_of_current_percent": 14}, "ground_state": {"method": "r²SCAN", "program": "dft", "energy_above_hull_meV_per_atom": 58, "magnetic_order": "ferromagnetic"}, "notes_on_the_results": {"notes": ["The plasma frequency is 7.16 eV in the ab plane and 5.38 along c, with a root mean square of 6.62.", "The resistivity times λ is 5.81 × 10⁻¹⁶ Ω m² in the ab plane and 10.1 along c, with a harmonic mean of 6.77.", "The mean plasma frequency is 5.00 eV for the majority spin and 4.34 eV for the minority spin, which add in squares. In these sums the two spins have 0.16 and 0.72 states per eV and atom, with root-mean-square velocities of 9.22 and 3.74 × 10⁵ m/s. With one relaxation time, the current's spin polarisation is 14%, in favour of the majority spin.", "The remaining notes are on the crystal's structure and ground state.", "Another structure of this formula, one from Alexandria in space group P4mm, lies 53 meV per atom below the crystal."]}, "run_times": {"this_property": ["r²SCAN single point with band energies, 6 runs (4 atoms, 4,624 k-points, spin-polarised): from 11 s (bands at 409 k-points) to 17 s (bands at 315 k-points) on 16 vCPUs (AMD EPYC), summing to 87 s.", "BoltzTraP2, band interpolation and Boltzmann transport, 3 runs (4 atoms, 16 bands): from 23 s (315 irreducible k-points) to 31 s (819 irreducible k-points) on 4 vCPUs (AMD EPYC), summing to 81 s.", "Together these used 29 vCPU-minutes."]}}